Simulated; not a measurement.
{"formula": "ZnSe", "space_group": "F-43m", "property": "a dopant's or impurity's charge states, levels and formation energy", "of": {"defect": "Si on Zn's site"}, "series": ["Guests on Zn's site in ZnSe (F-43m)", "Si on Zn's site in different crystals"], "results": {"r²SCAN": {"method": {"name": "r²SCAN supercell at one k-point, searched from several starting structures in PBEsol, corrected for its size, and set against HSE06's band edges, with the energies of the states that are stable or nearly so from a larger supercell of 128 atoms", "program": "VASP 6.6.1 for the supercells and the alignment of the band edges, and our DFT code for the host's permittivities, gap in HSE06 and competing phases, with our own scripts for the search, the relaxations and the size correction", "known_error": "As it's run here, against 16 measured levels of s and p elements on a site (12 in Si or Ge), this method was 0.09 eV off on average, or 7% of the gap (34% at worst), where guessing mid-gap is 31% off. That passed our mark. It gave no value for 2 more. The tests of the method as it's run here weren't blind: the calculation, and our rules for which values count, were refined after results on those cases had been seen, though nothing was fitted to them. Formation energies were checked only for 8 interstitial 3d metals in Si, and were 0.43 eV (16%) from measured ones on average, and mostly too low.", "formation_energies": "They are VASP's, all lowered by 0.02 eV, which is our DFT code's difference from it on single points at a charge of +2, each with its own elements. That is because VASP's PAW files here are lighter."}, "values": {"host_band_gap_in_HSE06_eV": 2.42, "stable_charges": [2, 1, 0], "further_charges_may_be_stable": true, "transition_levels": [{"charges": "+2/+1", "above_valence_band_eV": 1.68, "below_conduction_band_eV": 0.74}, {"charges": "+1/0", "above_valence_band_eV": 1.79}], "formation_energy_with_fermi_level_at_valence_band_top_eV": {"+2": -1.16, "+1": 0.53, "0": 2.32}, "formation_energy_with_fermi_level_in_mid_gap_eV": 1.27, "growth_for_these_energies": {"favours_the_defect": "most", "chemical_potentials_from_elements_at_0_K_eV": {"Si": 0.0, "Zn": -0.93}, "in_equilibrium_with": ["elemental Si", "solid SiSe₂ from the Materials Project"]}, "unpaired_electrons": {"+2": 0, "+1": 1, "0": 0}}, "bader_charges": {"method": "Bader's partition of r²SCAN's density in our DFT code, on VASP's structures and spins, in units of e. They are usually much smaller than formal charges.", "by_the_cell's_charge": {"+2": {"guest": 2.14, "atom_that_it_replaces": 0.84, "nearest_neighbours": [{"element": "Se", "count": 4, "mean_charge": -0.96, "in_the_perfect_crystal": -0.84}]}, "+1": {"guest": 1.17, "atom_that_it_replaces": 0.84, "nearest_neighbours": [{"element": "Se", "count": 4, "mean_charge": -0.81, "in_the_perfect_crystal": -0.84}]}, "0": {"guest": 0.82, "atom_that_it_replaces": 0.84, "nearest_neighbours": [{"element": "Se", "count": 4, "mean_charge": -0.83, "in_the_perfect_crystal": -0.84}]}}}, "second_code": {"method": "Our DFT code repeated the stable states in r²SCAN as single points on VASP's structures and spins, with its own PAW files and its own energies of the elements. It then searched each for a lower electronic state, with the spin free and the atoms held. The structures, the band edges, any change in a larger supercell and any hydrogen-like estimate are taken from the first calculation, so those aren't checked.", "levels_above_valence_band": {"(+2/+1)": {"VASP_eV": 1.68, "dft_eV": 1.7, "difference_as_percent_of_the_gap": 0.7}, "(+1/0)": {"VASP_eV": 1.79, "dft_eV": 1.8, "difference_as_percent_of_the_gap": 0.4}}, "formation_energy_from_the_elements_in_mid_gap": {"VASP_eV": 2.22, "dft_eV": 2.2, "difference_as_percent": -0.9}, "search_by_charge": {"+2": "It found no state more than 0.05 eV lower.", "+1": "It found no state more than 0.05 eV lower.", "0": "It found no state more than 0.05 eV lower."}}, "g0w0": {"method": "Our DFT code ran G₀W₀ from r²SCAN, without spin–orbit coupling, on the host's own cell, with a k-mesh of 4×4×4, and on the defect's closed shells, with the supercell's 54 sites and one k-point. A closed shell's quasiparticle gives the level with the atoms held, and our own code corrects that for the cell's size, taking its charge as a point. VASP's energy of the relaxation that follows is added where an electron leaves, and subtracted where one arrives. A level that takes several electrons at once is the mean of its steps. These levels weren't converged in the cell's size or checked against measurements, and a d or f level can depend strongly on the functional from which G₀W₀ starts.", "host's_gap_eV": 2.77, "levels": {"(+2/+1)": {"r²SCAN's_level_as_percent_of_HSE06's_gap": 70, "G₀W₀'s_level_above_its_valence_band_eV": 1.99, "as_percent_of_its_gap": 72, "steps": [{"from_charge": 2, "to_charge": 1, "G₀W₀'s_level_with_the_atoms_held_eV": 2.48, "r²SCAN's_relaxation_energy_eV": 0.58, "change_in_a_larger_supercell_eV": 0.09}]}, "(+1/0)": {"r²SCAN's_level_as_percent_of_HSE06's_gap": 74, "G₀W₀'s_level_above_its_valence_band_eV": 1.97, "as_percent_of_its_gap": 71, "steps": [{"from_charge": 0, "to_charge": 1, "G₀W₀'s_level_with_the_atoms_held_eV": 1.4, "r²SCAN's_relaxation_energy_eV": 0.53, "change_in_a_larger_supercell_eV": 0.05}]}}}}, "HSE06": {"method": {"name": "HSE06 supercell at one k-point, with the atoms relaxed from where r²SCAN left them after a search in PBEsol, and corrected for its size, with r²SCAN's changes of energy in a larger supercell of 128 atoms", "program": "Our DFT code, after the semilocal runs in VASP 6.6.1, with our own scripts for the search, the relaxations and the size correction", "known_error": "As it's run here, against 18 measured levels of s and p elements on a site (13 in Si or Ge), this method was 0.08 eV off on average, or 9% of the gap (36% at worst), and mostly too high, where guessing mid-gap is 32% off. That passed our mark. The tests of the method as it's run here weren't blind: the calculation, and our rules for which values count, were refined after results on those cases had been seen, though nothing was fitted to them."}, "values": {"host_band_gap_eV": 2.42, "stable_charges": [2, 0], "further_charges_may_be_stable": true, "transition_levels": [{"charges": "+2/0", "above_valence_band_eV": 1.82, "below_conduction_band_eV": 0.61}]}}, "DD-RSH-CAM": {"method": {"name": "DD-RSH-CAM supercell at one k-point, with the atoms relaxed from where r²SCAN left them after a search in PBEsol, and corrected for its size, with r²SCAN's changes of energy in a larger supercell of 128 atoms", "program": "Our DFT code, after the semilocal runs in VASP 6.6.1, with our own scripts for the search, the relaxations and the size correction", "known_error": "As it's run here, against 16 measured levels of s and p elements on a site (13 in Si or Ge), this method was 0.10 eV off on average, or 10% of the gap (42% at worst), and mostly too high, where guessing mid-gap is 31% off. That passed our mark. It gave no value for 2 more. The tests of the method as it's run here weren't blind: the calculation, and our rules for which values count, were refined after results on those cases had been seen, though nothing was fitted to them."}, "values": {"host_band_gap_eV": 3.08, "stable_charges": [2, 0], "further_charges_may_be_stable": true, "transition_levels": [{"charges": "+2/0", "above_valence_band_eV": 2.17, "below_conduction_band_eV": 0.91}]}}}, "formation_energy_from_the_elements_in_mid_gap": {"about": "The guest comes from its element at 0 K, and any atom that it replaces returns to its own, so no compound limits their chemical potentials. The Fermi level is in the middle of HSE06's gap, and each method has its own lowest charge there. The elements have r²SCAN's structures and magnetic orders in each method, but for weak moments and moves worth under 0.05 eV, and any change that r²SCAN found in a larger supercell is added in each. Unless it's noted otherwise, the r²SCAN and rev-vdW-DF2 values are VASP's, shifted by our DFT code's difference from it on single points in r²SCAN. The HSE06 value comes from the same code and supercells as its levels, with no dispersion forces. The rev-vdW-DF2 value comes from single points in VASP on r²SCAN's structures and spins, at each charge within 0.5 eV of the lowest in r²SCAN. HSE06's and rev-vdW-DF2's formation energies haven't been checked against measurements.", "r²SCAN": {"program": "VASP, shifted towards our DFT code", "charge": 2, "energy_eV": 2.2}, "HSE06": {"program": "our DFT code", "charge": 2, "energy_eV": 2.14, "by_charge_with_fermi_level_at_valence_band_top_eV": {"+2": -0.28, "0": 3.35}}, "rev-vdW-DF2": {"program": "VASP, shifted towards our DFT code", "charge": 2, "energy_eV": 1.93}, "agreement": {"on_the_sign": "they agree", "spread_eV": 0.27, "spread_as_percent_of_the_mean_size": 13}}, "explaining_quantities": {"about": "These are for the first supercell, and the charges that came out stable, except those whose energy is only an estimate. Each functional relaxes from the last one's structure, and stops once it's predicted to gain under 8 meV more (16 in r²SCAN, after its first step), so distances may be a few hundredths of an Å off its own minimum, or still the last one's. One k-point can split bonds that should be equal, by as much as 6% for a soft centre in a narrow gap, and so a splitting of that size doesn't show a real distortion. A guest's move off its site may be false too. Orbitals are Kohn–Sham ones at the supercell's one k-point, which misses the band edges, and count from that functional's own valence-band top with no correction for the cell's charge, so they aren't transition levels. The nearest atoms needn't all be bonded.", "host_band_edges_on_r²SCAN's_structure_with_the_mean_potentials_aligned": {"r²SCAN": {"valence_band_top_eV": 0.0, "conduction_band_bottom_eV": 1.86}, "HSE06": {"valence_band_top_eV": -0.34, "conduction_band_bottom_eV": 2.08}}, "host_static_permittivity_in_r²SCAN_principal_values": [9.5, 9.5, 9.5], "r²SCAN": {"moments_and_shares": "within VASP's atomic spheres", "nearest_atoms_of_the_replaced_atom_Å": {"Se": [2.45, 2.45, 2.46, 2.46]}, "by_charge": {"+2": {"nearest_atoms_Å": {"Se": [2.32, 2.32, 2.32, 2.33]}, "guest_off_its_site_Å": 0.0, "largest_move_of_a_host_atom_Å": 0.13, "the_cell's_moment_μB": 0, "highest_filled_orbital": {"eV": -0.18, "percent_on_the_guest": 0}, "lowest_empty_orbital": {"eV": 2.13, "percent_on_the_guest": 24}}, "+1": {"no_atom_moved_in_this_functional": true, "nearest_atoms_Å": {"Se": [2.44, 2.44, 2.49, 2.49]}, "guest_off_its_site_Å": 0.09, "largest_move_of_a_host_atom_Å": 0.09, "the_cell's_moment_μB": 1, "moment_on_the_guest_μB": 0.2, "highest_filled_orbital": {"eV": 1.32, "percent_on_the_guest": 26}, "lowest_empty_orbital": {"eV": 1.93, "percent_on_the_guest": 27}}, "0": {"no_atom_moved_in_this_functional": true, "nearest_atoms_Å": {"Se": [2.55, 2.57, 2.59, 2.6]}, "guest_off_its_site_Å": 0.4, "largest_move_of_a_host_atom_Å": 0.35, "the_cell's_moment_μB": 0, "highest_filled_orbital": {"eV": 1.26}, "lowest_empty_orbital": {"eV": 2.86, "percent_on_the_guest": 11}}}}, "HSE06": {"moments_and_shares": "Hirshfeld's and Voronoi's, in our DFT code", "nearest_atoms_of_the_replaced_atom_Å": {"Se": [2.45, 2.45, 2.46, 2.46]}, "by_charge": {"+2": {"no_atom_moved_in_this_functional": true, "nearest_atoms_Å": {"Se": [2.32, 2.32, 2.32, 2.33]}, "guest_off_its_site_Å": 0.0, "largest_move_of_a_host_atom_Å": 0.13, "the_cell's_moment_μB": 0, "highest_filled_orbital": {"eV": -0.22, "percent_on_the_guest": 0}, "lowest_empty_orbital": {"eV": 2.74, "percent_on_the_guest": 19}}, "0": {"no_atom_moved_in_this_functional": true, "nearest_atoms_Å": {"Se": [2.55, 2.57, 2.59, 2.6]}, "guest_off_its_site_Å": 0.4, "largest_move_of_a_host_atom_Å": 0.35, "the_cell's_moment_μB": 0, "highest_filled_orbital": {"eV": 1.34, "percent_on_the_guest": 24}, "lowest_empty_orbital": {"eV": 3.46, "percent_on_the_guest": 18}}}}, "DD-RSH-CAM": {"moments_and_shares": "Hirshfeld's and Voronoi's, in our DFT code", "nearest_atoms_of_the_replaced_atom_Å": {"Se": [2.45, 2.45, 2.46, 2.46]}, "by_charge": {"+2": {"nearest_atoms_Å": {"Se": [2.29, 2.29, 2.29, 2.29]}, "guest_off_its_site_Å": 0.01, "largest_move_of_a_host_atom_Å": 0.16, "the_cell's_moment_μB": 0, "highest_filled_orbital": {"eV": -0.23, "percent_on_the_guest": 0}, "lowest_empty_orbital": {"eV": 3.32, "percent_on_the_guest": 19}}, "0": {"nearest_atoms_Å": {"Se": [2.52, 2.53, 2.58, 2.58]}, "guest_off_its_site_Å": 0.43, "largest_move_of_a_host_atom_Å": 0.35, "the_cell's_moment_μB": 0, "highest_filled_orbital": {"eV": 1.52, "percent_on_the_guest": 26}, "lowest_empty_orbital": {"eV": 4.02, "percent_on_the_guest": 24}}}}}, "structure": {"host": {"relaxed_in": "r²SCAN", "relaxed_by": "our DFT code", "cell": {"a": 5.667}, "sites": [["Zn", "4a", 0, 0, 0], ["Se", "4c", 0.25, 0.25, 0.25]], "starting_structure": "a measured one from the Crystallography Open Database"}, "defect_in_r²SCAN": {"supercell_vectors_Å": [[-8.5, 0.0, 8.5], [0.0, 8.5, 8.5], [-8.5, 8.5, 0.0]], "the_16_nearest_atoms_from_the_guest_by_charge_Å": {"+2": [["Se", 1.34, 1.33, 1.35], ["Se", -1.35, 1.33, -1.34], ["Se", 1.34, -1.35, -1.34], ["Se", -1.34, -1.35, 1.34], ["Zn", 2.86, -2.87, 0.08], ["Zn", -0.08, -2.87, -2.87], ["Zn", 2.86, -0.06, 2.87], ["Zn", -2.87, -2.87, -0.07], ["Zn", -2.87, 0.08, 2.87], ["Zn", 2.87, 0.08, -2.87], ["Zn", 0.07, 2.87, -2.87], ["Zn", 0.07, -2.87, 2.87], ["Zn", 2.87, 2.88, -0.08], ["Zn", -2.88, -0.06, -2.87], ["Zn", -0.08, 2.88, 2.88], ["Zn", -2.89, 2.88, 0.08]], "+1": [["Se", 1.36, 1.5, 1.36], ["Se", -1.38, 1.46, -1.38], ["Se", 1.45, -1.34, -1.51], ["Se", -1.51, -1.34, 1.45], ["Zn", 2.83, -2.77, -0.01], ["Zn", -0.01, -2.77, 2.83], ["Zn", 2.82, 0.05, 2.82], ["Zn", -0.04, -2.78, -2.89], ["Zn", -2.89, -2.78, -0.05], ["Zn", -2.86, 0.04, -2.86], ["Zn", -2.92, 0.12, 2.86], ["Zn", 2.86, 0.12, -2.92], ["Zn", -0.08, 2.95, 2.84], ["Zn", 2.84, 2.95, -0.08], ["Zn", 0.03, 2.93, -2.87], ["Zn", -2.87, 2.93, 0.03]], "0": [["Se", 1.29, 1.79, 1.29], ["Se", -1.39, 1.66, -1.39], ["Se", -1.78, -1.09, 1.54], ["Se", 1.55, -1.09, -1.77], ["Zn", -0.17, -2.45, 2.78], ["Zn", 2.78, -2.46, -0.17], ["Zn", 2.72, 0.37, 2.72], ["Zn", -0.05, -2.47, -2.99], ["Zn", -3.0, -2.47, -0.05], ["Zn", -2.88, 0.35, -2.88], ["Zn", -3.05, 0.46, 2.85], ["Zn", 2.85, 0.46, -3.05], ["Se", 1.29, -3.78, 1.29], ["Zn", -0.12, 3.2, 2.73], ["Zn", 2.73, 3.21, -0.12], ["Zn", -2.88, 3.16, -0.07]]}}}, "notes": {"on all the methods": ["Charges from +2 to 0 were calculated, in a supercell of 54 atoms whose images lie 12.0 Å apart. There, at one mean-value k-point, away from Γ, VASP relaxed 25 defect structures with PBEsol, and then, with r²SCAN, the best at each charge that the defect held. A relaxation stops, often at its first step in the second functional, once it is predicted to gain under 4 meV more in the first or 8 meV in the second (16 after its first step), and that gain is counted. One that runs out of steps may have up to 50 meV left. The size correction (after Kumagai and Oba) uses a static permittivity of 9.5. Of the structures in PBEsol, 12 began from random distortions, at charges of +2, +1 and 0. Where PBEsol left other forms near the best there, the lowest few were relaxed in r²SCAN too. Last, two in PBEsol began from the best structure of a nearby charge. That stage found no clearly lower state that is counted. Since the first supercell's size can decide between close structures, one more of them, at a charge of 0, was relaxed in r²SCAN in a larger one too. No clearly lower state came of that.", "No run was made at a negative charge, since the search stops where PBEsol shows no level of the defect's own for more electrons, so such a state isn't ruled out.", "Only the nearest neighbours are listed, so longer bonds may be left out.", "Every value leaves out spin–orbit coupling, which in r²SCAN narrows the host's gap by 0.12 eV (7%).", "The host was relaxed with its symmetry kept. On a coarser k-mesh that both codes took, VASP's gap with the supercell's PAW files differs from our DFT code's in HSE06 by −0.020 eV (−0.8%), and in DD-RSH-CAM by −0.033 eV (−1.1%).", "DD-RSH-CAM's share of exact exchange comes from the electronic permittivity in r²SCAN, and wasn't made self-consistent. Fitted to the screening in the random-phase approximation on r²SCAN's bands, its inverse range is 1.23 Å⁻¹.", "The search can still miss a lower structure. In 91 settled defects of a random sample, twelve further random starting structures at each charge that they held lowered the least energy at some Fermi level by over 0.1 eV in 11, in r²SCAN's first supercell. The median of those falls was 0.4 eV (17% of the gap), and the largest 1.9 eV. Counting unstable charges too, 27 of 424 states fell by over 0.1 eV. This record's values include no such further random structures.", "To scale any error here, 0.1 eV is 4.1% of this crystal's gap in HSE06. The tests and other runs of ours that the methods' notes cite mostly used earlier builds of the programs."], "on r²SCAN": ["Aligned by the mean electrostatic potential, HSE06's valence-band top lies 0.34 eV below r²SCAN's, and its conduction-band bottom 0.22 eV above r²SCAN's, whose gap is 1.86 eV with the supercell's settings. Unless it is said below, a deep level stays put while those edges move, so its depth changes by that edge's shift.", "With r²SCAN, VASP also relaxed the states that are stable or nearly so in a larger supercell, of 128 atoms whose images lie 16.0 Å apart, and corrected them likewise. That changed their energies by −0.05 eV at +2, +0.05 eV at +1 and +0.09 eV at 0. The results include those changes, while the structures and the relaxation that follows a capture are the first cell's. Any other charge takes the change of the nearest one that was repeated. Counting from the valence-band top, the first cell alone gave (+2/+1) at 1.59 eV; (+1/0) at 1.75 eV.", "At a charge of +2, it has 4 Se at 2.32 Å, where Zn had 4 Se at 2.45 Å. At a charge of +1, with one unpaired electron and 66% of the atoms' spin on one Si and two Se, it has 4 Se at 2.44 to 2.49 Å, where Zn had 4 Se at 2.45 Å. At a charge of 0, it has 4 Se at 2.55 to 2.60 Å, where Zn had 4 Se at 2.45 Å, and lies 0.4 Å off the site.", "Of that relaxation, 0.11 eV is the correction for the cell's size, mostly for the ions' polarisation beyond it. The motion and its forces are only those within the cell. By the forces that set off that motion, the phonons' mean energy is 22 meV, and so the Huang–Rhys factor is 30. That makes the band 0.28 eV wide at half its height in the cold, and 0.45 eV at 300 K. The two states' parabolas cross 0.40 eV up, which is the classical barrier to capture without light. Any error in HSE06's gap passes into these energies. Stiff modes rule the phonons' mean energy, so the Huang–Rhys factor is a lower bound. In our tests of an earlier version of this method in GaN, emission peaks were 0.15 to 0.9 eV too low, or 4 to 26% of its gap.", "With the Fermi level less than 0.58 eV above the valence-band top its energy is below zero, so it would form until it had pushed the Fermi level back.", "The charge +1 is stable by only 0.05 eV, which is within this method's error, so it may not be stable at all. HSE06 often makes so wide a gap too narrow, by a few tenths of an eV or, in the widest, by over 2 eV, so levels may lie further from one edge or both than is given, and one just inside the true gap may be missed. The edges' error also passes into the formation energies of charged states, and of those with a shallow or localised carrier.", "The chemical potentials rest on energies at 0 K in r²SCAN, by our DFT code, of the elements, the host and any competing phases, each relaxed within its symmetry and searched for lower magnetic states in small cells. Those phases were picked from lists of known and predicted crystals by earlier calculations and learned potentials' estimates, so one may have been missed. Unmeasured cells that seem to be only the host with a little of the guest weren't counted."], "on HSE06": ["Our DFT code then relaxed the perfect cell and three of the defect's structures in HSE06, on the same lattice. The perfect cell's atoms hardly moved. The valence-band top is the perfect cell's highest level, moved by HSE06's step from its k-point to the true top, and the gap of 2.4 eV is HSE06's by our DFT code.", "At each structure's end our DFT code searched for a lower electronic state, with the net spin free. The atoms were held in that search, so it can miss a state that is lower only once they have moved. For the states that count it found none more than 0.03 eV lower.", "With r²SCAN, VASP also relaxed the states that are stable or nearly so in a larger supercell, of 128 atoms whose images lie 16.0 Å apart, and corrected them likewise. That changed their energies by −0.05 eV at +2, +0.05 eV at +1 and +0.09 eV at 0. HSE06 wasn't run in that cell, and its energies at those charges are given the same changes. Any other charge takes the change of the nearest one that was repeated.", "As the Fermi level rises through the gap, the defect's charge goes from +2 to 0. (+2/0) lies 1.82 eV above the valence-band top and 0.61 eV below the conduction-band bottom. It takes more than one electron at once, but there the charge +1 lies 0.01 eV higher, so near that a negative U isn't shown. No negative state was found to be stable in the gap.", "At a charge of +2, it has 4 Se at 2.32 Å, where Zn had 4 Se at 2.45 Å. At a charge of 0, it has 4 Se at 2.55 to 2.60 Å, where Zn had 4 Se at 2.45 Å, and lies 0.4 Å off the site.", "The defect's own relaxation in HSE06 gained 0.00 eV at +2, 0.01 eV at +1 and 0.00 eV at 0.", "The following capture's numbers are only for information, and aren't settled, since one of its two states isn't counted as stable. At a charge of 0 the defect can capture a hole from the valence-band top, which frees 1.81 eV. The atoms then move, by 4.7 amu^½ Å in mass-weighted distance, and give 0.59 eV to phonons, so the emission peaks at 1.22 eV. Of that relaxation, 0.09 eV is the correction for the cell's size, mostly for the ions' polarisation beyond it. The motion and its forces are only those within the cell. By the forces that set off that motion, the phonons' mean energy is 23 meV, and so the Huang–Rhys factor is 25. That makes the band 0.28 eV wide at half its height in the cold, and 0.42 eV at 300 K. The two states' parabolas cross 0.63 eV up, which is the classical barrier to capture without light. Any error in HSE06's gap passes into these energies. This capture is at the level (+1/0), 1.81 eV above the valence-band top and 0.61 eV below the conduction-band bottom. That isn't among the levels above, since the state at a charge of +1 misses being stable by 0.01 eV where it comes nearest. In that state, with one unpaired electron and 68% of the atoms' spin on one Si and three Se, it has 4 Se at 2.41 to 2.47 Å, where Zn had 4 Se at 2.45 Å.", "HSE06 often makes so wide a gap too narrow, by a few tenths of an eV or, in the widest, by over 2 eV, so levels may lie further from one edge or both than is given, and one just inside the true gap may be missed."], "on DD-RSH-CAM": ["Our DFT code then relaxed the perfect cell and three of the defect's structures in DD-RSH-CAM, on the same lattice. The perfect cell's atoms hardly moved. The valence-band top is the perfect cell's highest level, moved by DD-RSH-CAM's step from its k-point to the true top, and the gap of 3.1 eV is DD-RSH-CAM's by our DFT code. DD-RSH-CAM's share of exact exchange falls from 100% at short range to 16% at long range, which is the inverse of the crystal's electronic permittivity, and is half way between at 0.4 Å.", "At each structure's end our DFT code searched for a lower electronic state, with the net spin free. The atoms were held in that search, so it can miss a state that is lower only once they have moved. For the states that count it found none more than 0.03 eV lower.", "With r²SCAN, VASP also relaxed the states that are stable or nearly so in a larger supercell, of 128 atoms whose images lie 16.0 Å apart, and corrected them likewise. That changed their energies by −0.05 eV at +2, +0.05 eV at +1 and +0.09 eV at 0. DD-RSH-CAM wasn't run in that cell, and its energies at those charges are given the same changes. Any other charge takes the change of the nearest one that was repeated.", "As the Fermi level rises through the gap, the defect's charge goes from +2 to 0. (+2/0) lies 2.17 eV above the valence-band top and 0.91 eV below the conduction-band bottom. It takes more than one electron at once, but there the charge +1 lies 0.01 eV higher, so near that a negative U isn't shown. No negative state was found to be stable in the gap.", "That puts (+2/+1) 0.74 eV and (+1/0) 0.63 eV below HSE06's conduction-band bottom.", "At a charge of +2, it has 4 Se at 2.29 Å, where Zn had 4 Se at 2.45 Å. At a charge of 0, it has 4 Se at 2.52 to 2.58 Å, where Zn had 4 Se at 2.45 Å, and lies 0.4 Å off the site.", "The defect's own relaxation in DD-RSH-CAM gained 0.01 eV at +2, 0.03 eV at +1 and 0.02 eV at 0.", "The following capture's numbers are only for information, and aren't settled, since one of its two states isn't counted as stable. At a charge of 0 the defect can capture a hole from the valence-band top, which frees 2.15 eV. The atoms then move, by 5.2 amu^½ Å in mass-weighted distance, and give 0.60 eV to phonons, so the emission peaks at 1.56 eV. Of that relaxation, 0.09 eV is the correction for the cell's size, mostly for the ions' polarisation beyond it. The motion and its forces are only those within the cell. By the forces that set off that motion, the phonons' mean energy is 24 meV, and so the Huang–Rhys factor is 25. That makes the band 0.28 eV wide at half its height in the cold, and 0.43 eV at 300 K. The two states' parabolas cross 1.0 eV up, which is the classical barrier to capture without light. Any error in DD-RSH-CAM's gap passes into these energies. This capture is at the level (+1/0), 2.15 eV above the valence-band top and 0.93 eV below the conduction-band bottom. That isn't among the levels above, since the state at a charge of +1 misses being stable by 0.01 eV where it comes nearest. In that state, with one unpaired electron and 69% of the atoms' spin on one Si and three Se, it has 4 Se at 2.38 to 2.45 Å, where Zn had 4 Se at 2.45 Å."]}, "run_times": ["HSE06 single point, with a search for lower states, in our DFT code, 2 runs (54 atoms): 165 to 296 s each on 8 vCPUs (AMD EPYC).", "HSE06 relaxation, with a search for lower states, in our DFT code, 4 runs (54 atoms): 67 to 416 s each on 8 vCPUs (AMD EPYC).", "HSE06 band edges of the host in our DFT code (2 atoms): 4 s on 16 vCPUs (AMD EPYC).", "DD-RSH-CAM single point, with a search for lower states, in our DFT code, 2 runs (54 atoms): 207 to 378 s each on 8 vCPUs (AMD EPYC).", "DD-RSH-CAM relaxation, with a search for lower states, in our DFT code, 4 runs (54 atoms): 143 to 881 s each on 8 vCPUs (AMD EPYC, Intel Xeon).", "DD-RSH-CAM band edges of the host in our DFT code (2 atoms): 8 s on 16 vCPUs (AMD EPYC).", "HSE06 single point of a reference in our DFT code, 2 runs (2 atoms): 7 to 15 s each on 8 vCPUs (AMD EPYC).", "r²SCAN single point, with a search for lower states, in our DFT code, 4 runs (54 atoms): 35 to 94 s each on 8 vCPUs (AMD EPYC).", "r²SCAN single point of a reference in our DFT code, 2 runs (2 atoms): 3 to 4 s each on 8 vCPUs (AMD EPYC).", "G₀W₀ of the host in our DFT code (2 atoms): 6 s on 16 vCPUs (AMD EPYC).", "G₀W₀ of a doped supercell in our DFT code, 2 runs (54 atoms): 158 to 193 s each on 16 vCPUs (AMD EPYC)."]}